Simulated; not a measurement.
{"formula": "BiFe(SeO3)3", "space_group": "P2_12_12_1", "property": "surface energy and band edges", "of": {"face": "(1 0 2)", "termination": "O (out of BiSeO2), with O at 0.84 Å, O at 0.95 Å, half a plane of Se2O2 at 1.15 Å, SeO at 1.80 Å, Bi at 1.92 Å, O at 2.11 Å, BiSeO (out of BiSeO2) at 2.24 Å and 2 O at 2.48 Å beneath it as cut"}, "method": {"name": "r²SCAN+U (U = 2.5 eV on Fe) on a slab", "program": "dft"}, "notes": ["The cut isn't flat, but goes round some atoms.", "With a U, the d or f electrons at a face may have several states, and no other was sought.", "The slab is bare and stoichiometric. A learned potential (PET-OMat) chose its cut and starting positions, from which r²SCAN+U relaxed it, with its middle held.", "The values leave out spin–orbit coupling.", "The remaining notes are on the crystal's structure and ground state.", "In our tests on oxides, the gap in r²SCAN with a U missed measured ones by 0.5 eV on average, and was about as often too wide as too narrow.", "r²SCAN+U can choose the wrong magnetic order, or give one to a crystal that really has none."], "caution": "Some of these results are doubtful; see the notes after them.", "values": {"surface_energy_J_per_m2": null, "ionisation_energy_eV": null, "electron_affinity_eV": null}, "structure": {"cell": {"a": 7.634, "b": 8.765, "c": 12.76}, "sites": [["Bi", "4a", 0.2158, 0.2091, 0.4701], ["Fe", "4a", 0.2473, 0.7758, 0.6705], ["Se", "4a", 0.0649, 0.4488, 0.6754], ["Se", "4a", 0.0748, 0.9014, 0.2226], ["Se", "4a", 0.0912, 0.4091, 0.9567], ["O", "4a", 0.0355, 0.6393, 0.6703], ["O", "4a", 0.0462, 0.3974, 0.5445], ["O", "4a", 0.0572, 0.0754, 0.1657], ["O", "4a", 0.0839, 0.6066, 0.9559], ["O", "4a", 0.1228, 0.3787, 0.0859], ["O", "4a", 0.1304, 0.8898, 0.5526], ["O", "4a", 0.1369, 0.338, 0.2973], ["O", "4a", 0.144, 0.8976, 0.7904], ["O", "4a", 0.1786, 0.7918, 0.1314]], "relaxed_in": "r²SCAN+U (U = 2.5 eV on Fe)", "starting_structure": "a calculated one from the Materials Project", "slab": {"atoms": 280, "thickness_A": 24.5, "surface_cell": {"a": 8.77, "b": 19.9, "gamma": 90.0}}}, "ground_state": {"method": "r²SCAN+U", "program": "dft", "energy_above_hull_meV_per_atom": 0, "magnetic_order": "antiferromagnetic"}, "notes_on_the_results": {"notes": ["More than 3.5 Å below the face, neighbouring atoms move 0.5 Å against each other as the slab relaxes, so it may no longer be a piece of this crystal. So its figures are unreliable, and none is given as a value.", "The cut breaks 3.4 Fe–O (2.02 to 2.10 Å) and 2.3 Bi–O (2.55 to 2.63 Å) bonds per nm², besides 2.3 Bi–O (2.70 Å) contacts, for the two new faces together."], "on_the_method": {"known_error": "None applies, since it gives no value."}}, "run_times": {"this_property": ["The learned potential PET-OMat, first guess at the structure, which DFT may not use (56 atoms): 17 s on 4 vCPUs (AMD EPYC).", "The learned potential PET-OMat, screening and relaxations of candidate slabs, 6 runs: from 10 s (at most 96 atoms) to 35 min (at most 200 atoms, 12 faces) on 16 vCPUs, summing to 60 min.", "r²SCAN+U relaxation in a fixed cell, 5 runs (spin-polarised, cell with vacuum): from 4.1 min (56 atoms, 6 k-points, 10 steps) to 28 min (280 atoms, 2 k-points, 14 steps) on 16 vCPUs, summing to 66 min.", "r²SCAN+U single point, 8 runs (spin-polarised): from 32 s (56 atoms, 4 k-points, cell with vacuum) to 12 min (168 atoms, 6 k-points, cell with vacuum) on 16 vCPUs, summing to 24 min.", "r²SCAN+U single point (280 atoms, 6 k-points, spin-polarised, cell with vacuum): 9.9 min on 32 vCPUs (Intel Xeon).", "r²SCAN+U single point with band energies, 2 runs (spin-polarised): 36 s (56 atoms, 12 k-points, bands at 1 k-point) and 7.2 min (112 atoms, 9 k-points, bands at 20 k-points, cell with vacuum) on 16 vCPUs (Intel Xeon).", "r²SCAN+U single point with band energies (280 atoms, 6 k-points, bands at 11 k-points, spin-polarised, cell with vacuum): 32 min on 32 vCPUs (Intel Xeon).", "HSE06 single point with band energies (56 atoms, 8 k-points, bands at 1 k-point, spin-polarised): 3.2 min on 32 vCPUs (AMD EPYC).", "HSE06 single point (56 atoms, 4 k-points, spin-polarised, cell with vacuum): 3.0 min on 16 vCPUs (Intel Xeon).", "Together these used 67 vCPU-hours.", "These runs were for 3 cuts of its faces together."]}}